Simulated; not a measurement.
{"material": "amorphous SiO₂/largely crystalline HfO₂ with an oxide layer of 50% Ba and 50% Tl, at 10.9×10¹⁴ cations/cm²", "family": "thinner and thicker dipole layers between amorphous silica and largely crystalline hafnia", "design": {"dopant": "Tl", "codopant": "Ba", "share": 50, "cations": 12}, "added_cations_1e14_per_cm2": {"Ba": 5.44, "Tl": 5.44}, "method": "Learned potentials made this structure. NEP89 quenched the two films, and PET-MAD relaxed them, and then, with every mass set to 25 u, melted the middle of the stack at 5000 K, held it at 3200 K for 4.5 ps, cooled it to 1400 K in 9 ps and then to 100 K, and relaxed it. r²SCAN at 500 eV (PAW, Γ point, dipole correction) then relaxed it for up to 12 steps, towards 0.12 eV/Å. Atoms tagged 0 stayed where the potentials put them, and those tagged 2 moved as one body. The undoped stacks' and crystalline oxides' values were calculated beforehand in the DFT code, with the same PAW files. A threshold shift is the vacuum step of a blank, which is the same stack with a layer of HfO₂, less this stack's. The blank's layer has as many cations as this one. What HSE06 adds to the blank is taken from a blank with eight. No cell was tested for whether bonds still join the silica to the hafnia.", "check_against_measurements": "At this dose the method failed its check. With La, Al and Y, mean shifts from the blank were 0.37 V off, where predicting no shift gives 0.29, though the three came out in the measured order. From the stack with no layer, which wasn't the check's zero, they were 0.20 V off. The measured values were interpolated or scaled from other doses, and the other elements and quantities are unchecked at this one. No measured shift was compared for Ba. No measured shift was compared for Tl.", "limits": "There is no silicon channel, gate metal or fixed charge, and the layer was put at the interface by hand. The potentials have no explicit long-range electrostatics. PET-MAD's energies favour large dipoles more than r²SCAN's do, so it probably exaggerates differences between layers. The slab's free faces can set its gap. The melt's height is fixed by an assumed volume for each oxide, which the added thickness mostly repeats.", "note": "This is one small glass. Its step scatters from glass to glass by 0.6 to 1.2 V, depending on the layer, so only the mean of many is a prediction. A state's shares are as the DFT code divides it among the atoms, and another division would give other shares.", "zero_of_the_shifts": "The blank only adds HfO₂ to HfO₂, which should shift nothing, yet its vacuum step lies 0.41 ± 0.05 V from that of the stack with no layer, for an unknown cause. So the zero of these shifts is unsure by about that much, and those from the blank were mostly more negative than the measured ones.", "threshold_shift_of_all_cells_V": {"mean": -1.543, "standard_error": 0.081, "cells": 124, "mean_from_the_stack_with_no_layer": -1.138}, "r2SCAN": {"vacuum_step_hafnia_less_silica_eV": 0.073, "slab_gap_eV": 2.796, "highest_filled_state_shares": {"O": 0.53, "Si": 0.01, "Hf": 0.02, "Ba": 0.01, "Tl": 0.43}, "lowest_empty_state_shares": {"O": 0.24, "Si": 0.01, "Hf": 0.02, "Ba": 0.06, "Tl": 0.68}, "threshold_shift_V": -1.511, "largest_force_left_eV_per_angstrom": 0.08, "dopants": {"Ba": {"effective_coordination_number": 4.79, "oxygen_bond_angstrom": 2.65, "share_of_its_oxygens_on_Si": 0.54, "share_of_its_oxygens_on_Hf": 0.46}, "Tl": {"effective_coordination_number": 2.16, "oxygen_bond_angstrom": 2.379, "share_of_its_oxygens_on_Si": 0.43, "share_of_its_oxygens_on_Hf": 0.64}}, "Si_O_Si_bridges": 43, "oxygens_on_one_Si": 10, "O_O_bonds": 0}, "structure_from_the_learned_potentials": {"cell_angstrom": [10.5, 10.5, 31.0], "elements": "O Si Si O O Si Si O O Si O O O O O O Si Si O O O O O Si O O O O O Si O O Si Si Si O O O O O Si O Si O O Si O Si O O O O O O Si Si Si O Si O Si O O O O O Si Si Si O O O O O Hf O O O O O Hf O Hf O Hf O O O O Hf O O O O O Hf O Hf Hf O Hf O O Hf Hf O O O O Hf O O Hf O O Hf Hf O Hf Hf O Hf Hf O O O Hf O O O O Hf O Hf O O Hf Hf O O O O O O Ba Ba O O O O O Ba Tl Tl O O O Ba Tl Tl O Tl Tl Ba Ba", "tags": "100010010110110111110011000011111010011100101100100110011100101100100111222212212121221211222221122221211212112212211212111111212112211222111111111111111111111111111", "positions_angstrom": [[0.592, 5.502, 9.64], [0.858, 0.258, 6.616], [0.683, 7.931, 6.268], [0.767, 7.976, 7.898], [9.217, 1.2, 11.123], [5.648, 7.048, 6.522], [1.409, 3.101, 6.681], [6.698, 7.645, 14.322], [6.904, 7.275, 5.47], [1.826, 1.782, 12.389], [10.355, 9.546, 12.061], [8.52, 2.298, 8.143], [2.967, 4.263, 9.902], [5.365, 0.356, 11.481], [2.857, 6.079, 7.988], [2.208, 0.173, 12.462], [5.275, 7.796, 13.488], [5.346, 1.853, 10.74], [9.456, 5.662, 11.764], [1.771, 9.053, 10.336], [10.346, 3.455, 6.423], [1.143, 9.414, 5.734], [2.77, 2.81, 13.123], [9.3, 10.082, 10.946], [4.306, 6.373, 5.866], [8.108, 4.556, 6.922], [7.948, 8.412, 7.555], [8.141, 2.042, 5.67], [8.788, 6.96, 15.724], [7.93, 2.777, 9.545], [0.33, 1.906, 13.054], [2.857, 6.612, 10.608], [7.424, 6.4, 15.135], [8.178, 8.204, 5.934], [6.26, 9.548, 11.116], [1.36, 10.481, 8.139], [1.685, 6.778, 5.74], [1.677, 2.094, 10.769], [6.214, 9.285, 9.521], [1.775, 8.11, 12.967], [8.206, 0.493, 6.224], [6.148, 6.028, 7.671], [9.256, 1.847, 12.657], [6.993, 0.261, 7.319], [8.629, 3.335, 12.677], [1.497, 9.291, 11.944], [1.627, 2.932, 8.268], [8.802, 3.104, 6.747], [9.853, 9.541, 9.531], [5.395, 8.51, 7.252], [6.852, 3.969, 9.173], [9.187, 3.642, 10.147], [7.859, 9.53, 11.45], [9.749, 0.4, 6.738], [2.838, 5.842, 6.394], [2.607, 2.704, 9.598], [9.579, 5.217, 10.19], [7.702, 5.349, 13.884], [6.639, 9.308, 7.987], [1.596, 1.596, 6.048], [9.087, 4.815, 13.187], [2.412, 4.269, 6.108], [5.691, 8.26, 11.922], [6.864, 1.695, 10.076], [9.667, 7.594, 5.744], [8.064, 9.692, 5.229], [2.244, 5.701, 9.485], [0.899, 9.18, 8.989], [7.376, 5.182, 8.239], [8.446, 5.965, 9.227], [5.336, 3.134, 11.675], [4.071, 1.927, 9.645], [4.581, 6.544, 23.96], [4.251, 8.293, 25.771], [3.103, 10.044, 25.345], [7.06, 4.794, 25.724], [6.352, 3.534, 19.843], [9.504, 8.297, 25.768], [7.103, 10.047, 23.765], [0.766, 1.301, 22.123], [0.439, 1.294, 24.238], [6.066, 6.272, 19.813], [5.696, 4.793, 24.246], [5.866, 8.359, 22.087], [3.106, 3.043, 25.342], [1.808, 4.799, 25.721], [0.617, 4.824, 22.105], [7.109, 6.538, 23.763], [7.006, 3.023, 17.158], [7.082, 9.934, 21.489], [4.579, 3.044, 23.952], [4.577, 10.046, 23.96], [9.83, 6.547, 23.955], [1.806, 1.294, 25.711], [9.504, 4.799, 25.771], [2.17, 9.995, 21.722], [10.029, 9.898, 16.618], [8.359, 6.544, 25.348], [5.694, 1.296, 24.249], [9.502, 1.29, 25.766], [8.357, 3.045, 25.353], [4.8, 4.595, 18.102], [1.853, 3.048, 23.758], [2.296, 2.898, 21.563], [4.453, 4.801, 20.171], [7.109, 3.044, 23.767], [3.11, 8.283, 21.385], [9.829, 3.048, 23.963], [3.28, 1.076, 21.593], [10.178, 1.331, 20.363], [9.823, 10.044, 23.95], [7.062, 8.294, 25.716], [9.888, 4.61, 20.472], [1.853, 10.041, 23.758], [1.858, 6.543, 23.758], [7.104, 3.202, 21.649], [6.88, 6.582, 21.611], [4.248, 1.298, 25.77], [9.954, 8.466, 20.561], [3.106, 6.543, 25.346], [3.143, 4.786, 21.84], [6.876, 4.674, 18.113], [2.005, 6.484, 21.515], [9.192, 8.331, 18.718], [8.277, 5.087, 21.542], [4.545, 6.381, 13.325], [0.444, 4.798, 24.244], [3.048, 6.199, 19.732], [1.81, 8.296, 25.715], [8.922, 4.891, 18.633], [0.694, 8.281, 22.164], [8.357, 10.043, 25.347], [7.06, 1.298, 25.726], [8.405, 10.025, 17.974], [8.27, 8.002, 21.44], [4.25, 4.79, 25.765], [0.443, 8.298, 24.24], [5.692, 8.295, 24.246], [8.898, 2.74, 20.955], [6.337, 1.308, 21.96], [5.771, 4.79, 22.097], [9.4, 1.195, 18.495], [0.818, 3.067, 20.072], [6.843, 10.125, 19.508], [0.017, 6.62, 17.422], [1.988, 5.507, 12.901], [7.26, 10.376, 16.455], [9.031, 10.338, 21.113], [0.92, 10.027, 20.041], [4.545, 9.019, 14.219], [6.509, 5.797, 16.326], [5.214, 1.575, 18.625], [4.935, 3.512, 14.018], [3.986, 5.854, 16.471], [8.454, 1.021, 13.757], [0.316, 6.548, 20.172], [10.32, 4.824, 14.176], [9.021, 2.348, 16.034], [4.337, 8.202, 19.255], [5.768, 0.582, 14.789], [3.583, 3.036, 20.004], [2.47, 8.925, 15.069], [1.379, 0.33, 17.568], [5.246, 5.655, 10.871], [9.056, 9.146, 14.431]]}, "structure_after_r2SCAN": {"cell_angstrom": [10.5, 10.5, 31.0], "elements": "O Si Si O O Si Si O O Si O O O O O O Si Si O O O O O Si O O O O O Si O O Si Si Si O O O O O Si O Si O O Si O Si O O O O O O Si Si Si O Si O Si O O O O O Si Si Si O O O O O Hf O O O O O Hf O Hf O Hf O O O O Hf O O O O O Hf O Hf Hf O Hf O O Hf Hf O O O O Hf O O Hf O O Hf Hf O Hf Hf O Hf Hf O O O Hf O O O O Hf O Hf O O Hf Hf O O O O O O Ba Ba O O O O O Ba Tl Tl O O O Ba Tl Tl O Tl Tl Ba Ba", "tags": "100010010110110111110011000011111010011100101100100110011100101100100111222212212121221211222221122221211212112212211212111111212112211222111111111111111111111111111", "positions_angstrom": [[0.614, 5.496, 9.585], [0.858, 0.258, 6.616], [0.683, 7.931, 6.268], [0.767, 7.976, 7.898], [9.222, 1.208, 11.084], [5.648, 7.048, 6.522], [1.409, 3.101, 6.681], [6.765, 7.654, 14.258], [6.904, 7.275, 5.47], [1.806, 1.799, 12.384], [10.388, 9.571, 12.03], [8.52, 2.298, 8.143], [3.001, 4.265, 9.876], [5.367, 0.353, 11.457], [2.857, 6.079, 7.988], [2.234, 0.21, 12.402], [5.319, 7.801, 13.48], [5.337, 1.847, 10.734], [9.518, 5.668, 11.72], [1.782, 9.045, 10.324], [10.346, 3.455, 6.423], [1.143, 9.414, 5.734], [2.724, 2.838, 13.139], [9.317, 10.087, 10.927], [4.306, 6.373, 5.866], [8.108, 4.556, 6.922], [7.948, 8.412, 7.555], [8.141, 2.042, 5.67], [8.91, 6.927, 15.576], [7.939, 2.783, 9.548], [0.309, 1.861, 13.052], [2.866, 6.606, 10.611], [7.507, 6.405, 15.042], [8.178, 8.204, 5.934], [6.276, 9.555, 11.112], [1.36, 10.481, 8.139], [1.685, 6.778, 5.74], [1.652, 2.158, 10.773], [6.228, 9.286, 9.517], [1.808, 8.145, 12.968], [8.206, 0.493, 6.224], [6.148, 6.028, 7.671], [9.24, 1.841, 12.627], [6.993, 0.261, 7.319], [8.659, 3.344, 12.58], [1.529, 9.315, 11.935], [1.627, 2.932, 8.268], [8.802, 3.104, 6.747], [9.853, 9.533, 9.513], [5.395, 8.51, 7.252], [6.852, 3.969, 9.173], [9.211, 3.654, 10.099], [7.876, 9.543, 11.432], [9.749, 0.4, 6.738], [2.838, 5.842, 6.394], [2.606, 2.712, 9.599], [9.61, 5.223, 10.147], [7.743, 5.35, 13.785], [6.639, 9.308, 7.987], [1.596, 1.596, 6.048], [9.127, 4.803, 13.121], [2.412, 4.269, 6.108], [5.708, 8.273, 11.912], [6.861, 1.715, 10.078], [9.667, 7.594, 5.744], [8.064, 9.692, 5.229], [2.264, 5.698, 9.482], [0.899, 9.18, 8.989], [7.376, 5.182, 8.239], [8.457, 5.971, 9.207], [5.305, 3.122, 11.676], [4.056, 1.911, 9.644], [4.702, 6.596, 23.802], [4.372, 8.345, 25.613], [3.223, 10.096, 25.187], [7.181, 4.846, 25.567], [6.441, 3.566, 19.708], [9.625, 8.349, 25.61], [7.224, 10.099, 23.608], [0.881, 1.357, 21.959], [0.56, 1.346, 24.081], [6.173, 6.316, 19.665], [5.816, 4.845, 24.089], [5.977, 8.405, 21.919], [3.226, 3.095, 25.185], [1.929, 4.851, 25.563], [0.744, 4.837, 21.934], [7.229, 6.59, 23.606], [7.12, 2.984, 17.025], [7.208, 9.975, 21.36], [4.7, 3.096, 23.794], [4.698, 10.099, 23.803], [9.951, 6.599, 23.798], [1.927, 1.346, 25.553], [9.624, 4.851, 25.614], [2.282, 10.055, 21.56], [10.149, 9.995, 16.505], [8.48, 6.596, 25.19], [5.814, 1.348, 24.092], [9.622, 1.342, 25.609], [8.478, 3.097, 25.196], [4.904, 4.585, 17.973], [1.974, 3.1, 23.601], [2.375, 2.977, 21.422], [4.558, 4.865, 20.056], [7.23, 3.096, 23.609], [3.219, 8.341, 21.212], [9.95, 3.1, 23.805], [3.385, 1.132, 21.407], [10.292, 1.379, 20.202], [9.944, 10.096, 23.792], [7.183, 8.346, 25.559], [9.994, 4.641, 20.323], [1.974, 10.093, 23.6], [1.978, 6.596, 23.601], [7.227, 3.252, 21.507], [6.998, 6.632, 21.464], [4.369, 1.35, 25.613], [10.066, 8.519, 20.417], [3.226, 6.595, 25.188], [3.259, 4.869, 21.706], [6.991, 4.638, 17.972], [2.113, 6.549, 21.351], [9.3, 8.371, 18.569], [8.388, 5.131, 21.377], [4.598, 6.384, 13.285], [0.565, 4.85, 24.086], [3.146, 6.246, 19.563], [1.931, 8.348, 25.558], [9.04, 4.875, 18.457], [0.81, 8.334, 22.0], [8.478, 10.095, 25.189], [7.18, 1.35, 25.568], [8.504, 10.059, 17.873], [8.381, 8.052, 21.283], [4.371, 4.842, 25.608], [0.564, 8.35, 24.082], [5.812, 8.347, 24.089], [9.01, 2.778, 20.809], [6.45, 1.356, 21.795], [5.885, 4.842, 21.942], [9.494, 1.257, 18.348], [0.925, 3.108, 19.901], [6.958, 10.174, 19.376], [0.123, 6.65, 17.324], [2.03, 5.532, 12.91], [7.38, 10.198, 16.324], [9.152, 10.384, 20.956], [1.03, 10.075, 19.862], [4.569, 8.988, 14.234], [6.605, 5.796, 16.229], [5.233, 1.584, 18.64], [4.925, 3.436, 14.037], [4.021, 5.778, 16.398], [8.414, 1.056, 13.731], [0.408, 6.589, 20.024], [10.354, 4.749, 14.117], [9.244, 2.459, 15.971], [4.493, 8.229, 19.105], [5.894, 0.564, 14.845], [3.662, 3.123, 19.874], [2.551, 8.729, 15.151], [1.511, 0.354, 17.424], [5.27, 5.652, 10.909], [9.132, 9.176, 14.402]]}, "run_times": ["melt and quench of 2 cells with the learned potential PET-MAD, 64 runs (165 atoms): 3,746 to 5,618 s each on 4 vCPUs (AMD EPYC).", "r²SCAN relaxation, 124 runs (165 atoms): 135 to 843 s each on 16 vCPUs (AMD EPYC, Intel Xeon).", "HSE06 single point, 4 runs (165 atoms): 507 to 550 s each on 16 vCPUs (AMD EPYC)."]}